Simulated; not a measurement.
{"formula": "La2YSi2", "space_group": "P4/mbm", "property": "optical response and colour of a metal", "method": {"name": "r²SCAN", "program": "dft", "known_error": "In our tests on 21 metals, its reflectance near 633 nm missed the measured one by 4 percentage points in the median, but by 19 to 28 in copper, TiN and AuAl₂, and in an earlier test by 38 in VN."}, "notes": ["The spectrum is that of independent particles, without local fields or spin–orbit coupling. The free electrons' damping isn't calculated, but taken as 0.1 eV. The transitions between bands are smeared by 0.1 eV, and their lifetimes, which would smooth peaks and dips, are left out.", "A reflectance is a flat surface's at normal incidence, and the colour is that of its mirror reflection in daylight. They and ε are means over polarisations. The film is free-standing and has that mean ε, and the sunlight is AM1.5G. The sphere is far smaller than the wavelength, and a value for a range is a mean over photon energy.", "These are the figures of the magnetic order that is given, and can change much with that order. The plasma energy and colour can be far off if the moments are false. r²SCAN misplaces the f levels of La, so the transitions from or to them are unreliable.", "The lowest plasmon is taken as the first energy at which ε₁ rises through zero with an ε₂ under 2, or under 5 if that zero is sharp. The strongest peak of energy loss can lie far higher. Over 8 eV ε₁ often grazes zero, so the plasmon can be many eV wide, and another zero could have counted. Its energy hasn't been tested against measurement."], "caution": "The crystal's structure or ground state is in some doubt; see the notes after the results.", "structure": {"cell": {"a": 7.717, "c": 4.545}, "sites": [["La", "4g", 0.1766, 0.6766, 0], ["Y", "2b", 0, 0, 0.5], ["Si", "4h", 0.3867, 0.8867, 0.5]], "relaxed_in": "r²SCAN", "starting_structure": "a guess, made by putting other elements into another crystal's structure, and relaxing or resizing it with learned potentials"}, "values": {"unscreened_plasma_energy_of_free_electrons_eV": 1.99, "least_unscreened_plasma_energy_over_polarisations_eV": 1.89, "polarisation_of_plasmon_and_onset": "none, as they are those of the mean ε", "lowest_plasmon_eV": 13.19, "interband_onset_eV": null, "reflectance_percent": {"450 nm": 42, "550 nm": 51, "633 nm": 49, "650 nm": 49}, "permittivity_at_633_nm": {"ε1": 3.2, "ε2": 18}, "interband_ε2": {"0.5 eV": 27, "0.75 eV": 24, "1 eV": 22, "1.25 eV": 34, "1.5 eV": 22, "2 eV": 17, "3 eV": 13, "5 eV": 9.5}, "colour_CIELAB": {"L*": 75, "a*": -2, "b*": 7, "C*": 8}, "sunlight_absorbed_by_an_opaque_piece_percent": 49, "daylight_through_a_10_nm_film_percent": 28, "width_of_hyperbolic_range_eV": 0.0, "absorption_of_a_small_sphere_in_water_um2_per_um3": {"400 to 700 nm": 17, "700 to 1350 nm": 5.2}, "mean_interband_ε2_from_800_to_2500_nm": 26}, "ground_state": {"method": "r²SCAN", "program": "dft", "energy_above_hull_meV_per_atom": 0, "magnetic_order": "ferromagnetic", "kind_of_order_is_decided_in_this_method": false}, "notes_on_the_results": {"notes": ["The free electrons' plasma energy is 1.99 eV (2.0 across c and 1.9 along c). The mean ε₁ first rises through zero at 0.37 eV, but with an ε₂ of 38 that is too damped to count as a plasmon. The lowest zero that is sharp, or has little loss, is the plasmon at 13.19 eV.", "Up to 8 eV, the mean ε₂ of the transitions between bands has local peaks of 34 at 1.2 eV and 9.6 at 5.3 eV. It is already over 1 at 0.3 eV, the lowest energy that is looked at, so no onset is given. A clear window, in which it stays under 1 just above the plasmon, is looked for only where the plasmon lies under 5 eV.", "At 633 nm, depending on the polarisation, it reflects 51% across c and 45% along c, a contrast of 6 points.", "Between 0.5 and 5 eV, a small sphere of it in water absorbs with its most prominent peak at 4.12 eV, where its cross-section for each volume is 54 μm² per μm³ and ε is −1.1 + 7.0i for the polarisation that absorbs most. The sphere's plasmon needs ε₁ near −3.5 and a small ε₂.", "From 3.10 eV to 3.88 eV, ε₁ is negative for one polarisation and positive for another, and that is the widest of several such stretches. But to count as hyperbolic it has to be larger in size than ε₂ in both, and no such range is 0.05 eV wide. Within that stretch it comes nearest at 3.60 eV, where ε is −1.2 + 9.9i across c and 2.8 + 11i along c.", "The remaining notes are on the crystal's structure and ground state.", "The magnetic order is undecided, since the lowest states are too close to rank with confidence. DFT often gives a metal weak moments that the real one lacks, so this one's may not be real."]}, "run_times": {"this_property": ["r²SCAN single point with independent-particle optics (10 atoms, 350 k-points, 133 empty bands, spin-polarised): 11 min on 16 vCPUs (AMD EPYC)."]}}